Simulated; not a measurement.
{"formula": "Cs3Mn2Br7", "space_group": "I4/mmm", "property": "orbital make-up of the electronic states", "method": {"name": "r²SCAN+U+rVV10 (U = 1.7 eV on Mn), with Löwdin's projections of the states", "program": "our DFT code", "known_error": "In our tests on eleven compounds of Cr to Ni, VASP's U, which acts on other orbitals than our DFT code's, gave the d states 1 to 9 points more of the valence edge, in one made the lowest empty state another band's, and moved the d states' centre up by up to 0.4 eV and the anion's p down by up to 0.6 in the five where those were compared, while another choice of orbitals often changes a share by 10 to 60% of itself."}, "notes": ["Our DFT code projects the states on free atoms' orbitals, made orthogonal by Löwdin's method, and our own script averages over energy, so counts and shares are approximate.", "A shell's centre is the mean energy of the middle 80% of its filled states, over all its element's atoms, and its marks are the means around their 10% and 90% points. Its count includes its share of the bonds, so a formally empty shell has one too.", "Energies are from the valence-band top, and states are counted down to −12 eV, or −17 for Cs 5p and Br 4p. A shell may have gaps between its marks, so its centre is a mean and needn't be a level. Weight in a distant band can pull a mark far out, and the centre too.", "The U lowers the filled states of the shell that it acts on and raises the empty ones, so these figures depend on its size.", "The shares of the highest filled and the lowest empty state are means over any states that are degenerate with them. Those within 0.3 eV can differ, since a flatter band nearby can outweigh that state.", "The empty d shell of Cs isn't projected on, so the other atoms' shares take in part of that weight.", "These states are calculated without spin–orbit coupling, which would split Br 4p and Cs 5p.", "The remaining notes are on the crystal's structure and ground state.", "In our tests on five chlorides and bromides, the gap in r²SCAN with a U was up to 1.5 eV too narrow.", "r²SCAN+U+rVV10 can choose the wrong magnetic order, or give one to a crystal that really has none."], "caution": "Some of these results are doubtful; see the notes after them.", "values": {"filled_shells": {"Cs 5p": {"electrons_per_atom": 6.0, "centre_eV": -6.66, "lower_mark_eV": -6.8, "upper_mark_eV": -6.4}, "Mn 3d": {"electrons_per_atom": 5.2, "centre_eV": -2.98, "lower_mark_eV": -3.8, "upper_mark_eV": -0.8}, "Br 4p": {"electrons_per_atom": 5.7, "centre_eV": -1.35, "lower_mark_eV": -3.3, "upper_mark_eV": -0.4}}, "shares_within_0.3_eV_of_the_valence_band_top_percent": {"Br 4p": 86, "Mn 3d": 13, "the rest": 2}, "shares_within_0.3_eV_of_the_conduction_band_bottom_percent": {"Mn 3d": 34, "Br 4p": 6, "the rest": 60}, "shares_of_the_highest_filled_state_percent": {"Br 4p": 79, "Mn 3d": 19, "the rest": 2}, "shares_of_the_lowest_empty_state_percent": {"Br 4p": 6, "Mn 3d": 3, "the rest": 91}}, "structure": {"cell": {"a": 5.381, "c": 28.224}, "sites": [["Cs", "2a", 0, 0, 0], ["Cs", "4e", 0, 0, 0.1817], ["Mn", "4e", 0, 0, 0.4029], ["Br", "2b", 0, 0, 0.5], ["Br", "4e", 0, 0, 0.309], ["Br", "8g", 0, 0.5, 0.0935]], "relaxed_in": "r²SCAN+U+rVV10 (U = 1.7 eV on Mn)", "starting_structure": "a calculated one from the Alexandria database"}, "ground_state": {"method": "r²SCAN+U+rVV10", "program": "our DFT code", "energy_above_hull_meV_per_atom": 14, "magnetic_order": "antiferromagnetic"}, "notes_on_the_results": {"notes": ["The highest energy at which Cs 5p holds most of the states is −6.37 eV, and the next band begins 1.85 eV above that.", "The rest of the states lies in shells that aren't named, such as most elements' outer s, or in no orbital, as between the atoms. At the conduction-band bottom it is so large that the named shells are a poor description. Most metals' empty p shells aren't projected on, so their neighbours' counts and shares take in part of that weight."]}, "run_times": {"this_property": ["Our DFT code, r²SCAN+U+rVV10 single point with density of states (24 atoms, 4×4×4 k-mesh, 8×8×8 k-mesh for the density of states, spin-polarised): 7.3 min on 16 vCPUs (Intel Xeon)."]}}